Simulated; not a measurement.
{"series": "Core levels after a step on bare W(110): MF₆ dissociates at its bond to F", "what_changes": "the central atom M", "about": "These values are gathered from the members' own records, and the series may have further members that aren't given here. A pair of members is compared in the methods that have both. The methods disagree on it if two put it in opposite orders, each by more than any stated margin, and it's otherwise too close to tell if one is within that margin. Signs are counted likewise. A percentage is null where the mean size is within the margin. Agreement between methods doesn't show that they're right.", "quantities": [{"quantity": "F 1s binding energy from the Fermi level, in eV", "methods_and_checks": ["Plane-wave PAW DFT in VASP 6.6.1, as the difference of total energies with and without a core hole, corrected on a surface for the hole's periodic images. Each functional takes the same structure, which r²SCAN+rVV10 in our DFT code relaxed, mostly from a learned potential's proposal. Each element's binding energies are tied to one measured line, so the functionals' agreement on their size shows little, and it's their changes between members that test them. The runs have a frozen core, and on our test molecules r²SCAN's 2p shifts of Al, Si, P and S were on average 6 to 7% larger than all-electron PySCF's, by up to 0.6 eV, and some metals' were off by as large a share or more. A small shift whose initial- and final-state parts nearly cancel can be off by a larger one. A member with unlike atoms of an element gives the sort that its note names. Unless the quantity names an element, that atom can be of another element from one member to the next, as the one that binds comes first. Outside metals each face has its own zero, its vacuum level, so a change of binding energy between faces includes that of their potentials, and spectra wouldn't show it as it stands. Members can differ in their site and coverage, and their own records have the known errors."], "members": [{"member": "Mo", "note": "1s of F, bonded to 2 W of the surface; its own record has a doubt; its sort is unchecked against measurements", "r²SCAN": 684.33, "RPBE": 684.36, "PBEsol": 684.47}, {"member": "W", "note": "1s of F, bonded to 2 W of the surface; its sort is unchecked against measurements", "r²SCAN": 684.33, "RPBE": 684.34, "PBEsol": 684.45}], "agreement": {"margin": 0.1, "all methods": {"on_each_member's_sign": {"agree": 2, "disagree": 0}, "on_each_pair's_order": {"agree": 0, "disagree": 0, "too_close_to_tell": 1}}, "RPBE against r²SCAN": {"on_each_member's_sign": {"agree": 2, "disagree": 0}, "on_each_pair's_order": {"agree": 0, "disagree": 0, "too_close_to_tell": 1}, "mean_difference": 0.02, "mean_absolute_difference_as_percent_of_the_mean_size": 0.0, "mean_absolute_difference_in_changes_between_members_as_percent_of_their_mean_size": null}, "PBEsol against r²SCAN": {"on_each_member's_sign": {"agree": 2, "disagree": 0}, "on_each_pair's_order": {"agree": 0, "disagree": 0, "too_close_to_tell": 1}, "mean_difference": 0.13, "mean_absolute_difference_as_percent_of_the_mean_size": 0.0, "mean_absolute_difference_in_changes_between_members_as_percent_of_their_mean_size": null}}}, {"quantity": "shift from the substrate's own line, of a surface atom that the species has changed, in eV", "methods_and_checks": ["Plane-wave PAW DFT in VASP 6.6.1, as the difference of total energies with and without a core hole, corrected on a surface for the hole's periodic images. Each functional takes the same structure, which r²SCAN+rVV10 in our DFT code relaxed, mostly from a learned potential's proposal. Each element's binding energies are tied to one measured line, so the functionals' agreement on their size shows little, and it's their changes between members that test them. The runs have a frozen core, and on our test molecules r²SCAN's 2p shifts of Al, Si, P and S were on average 6 to 7% larger than all-electron PySCF's, by up to 0.6 eV, and some metals' were off by as large a share or more. A small shift whose initial- and final-state parts nearly cancel can be off by a larger one. A member with unlike atoms of an element gives the sort that its note names. Unless the quantity names an element, that atom can be of another element from one member to the next, as the one that binds comes first. Outside metals each face has its own zero, its vacuum level, so a change of binding energy between faces includes that of their potentials, and spectra wouldn't show it as it stands. Members can differ in their site and coverage, and their own records have the known errors."], "members": [{"member": "Mo", "note": "4f7/2 of surface W bonded to 10 W, and to F of the species; its own record has a doubt; its sort is unchecked against measurements", "r²SCAN": 0.03, "RPBE": 0.03, "PBEsol": 0.04}, {"member": "W", "note": "4f7/2 of surface W bonded to 10 W, and to F of the species; its sort is unchecked against measurements", "r²SCAN": 0.03, "RPBE": 0.03, "PBEsol": 0.04}], "agreement": {"margin": 0.1, "all methods": {"on_each_member's_sign": {"agree": 0, "disagree": 0, "too_close_to_tell": 2}, "on_each_pair's_order": {"agree": 0, "disagree": 0, "too_close_to_tell": 1}}, "RPBE against r²SCAN": {"on_each_member's_sign": {"agree": 0, "disagree": 0, "too_close_to_tell": 2}, "on_each_pair's_order": {"agree": 0, "disagree": 0, "too_close_to_tell": 1}, "mean_difference": 0.0, "mean_absolute_difference_as_percent_of_the_mean_size": null, "mean_absolute_difference_in_changes_between_members_as_percent_of_their_mean_size": null}, "PBEsol against r²SCAN": {"on_each_member's_sign": {"agree": 0, "disagree": 0, "too_close_to_tell": 2}, "on_each_pair's_order": {"agree": 0, "disagree": 0, "too_close_to_tell": 1}, "mean_difference": 0.01, "mean_absolute_difference_as_percent_of_the_mean_size": null, "mean_absolute_difference_in_changes_between_members_as_percent_of_their_mean_size": null}}}]}